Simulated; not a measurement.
{"material": "amorphous Sc₂O₃ on monolayer MoS₂", "family": "amorphous insulators on monolayer channels", "design": {"channel": "MoS2", "host": "Sc", "guest": null, "share": 0.2, "nitrogen": 0}, "what": "one periodic stack of amorphous Sc₂O₃ and monolayer MoS₂, with two interfaces", "formula": "Mo12Sc46H8O73S24", "method": "A stack is periodic, with one perfect trigonal prismatic sheet of 12 formula units between the two faces of a film of the insulator. The film was melted and quenched alone by the learned potential PET-MAD, with every mass set to 25 u, and four hydrogens on each face, which extra anions balance (two H₂O in an oxide). Restraints kept it within 21 Å, the anions apart, and each hydrogen on an anion near its face. That potential, with D3's dispersion, laid the sheet on the film and set the stack's height. Then r²SCAN+rVV10 relaxed its atoms for up to about eight steps at Γ, and r²SCAN at one other k-point lined up the sheet and the film's middle by the potentials at their atoms. The insulator's edges are medians over 6 cells of the glass alone, which PET-MAD quenched and r²SCAN relaxed. They are from PBE0 with 1/ε∞ of exact exchange, in one snapshot of PET-MAD's zero-point and 300 K vibrations. The sheet is cut from the 2H crystal, as r²SCAN+rVV10 relaxes that. Its edges are the free sheet's in HSE06, each moved as spin–orbit coupling moves r²SCAN's. The code is our DFT code, but for the crystal, the spin–orbit shifts and the glass's ε∞, which are VASP's.", "check_against_measurements": {"summary": "This method failed its check, against 20 barriers for holes by photoemission on MoS₂ and WS₂ of one or more layers. A change of insulator was 1.31 eV off (root mean square), where 0.5 was allowed and predicting no change gives 1.28. The values were 1.0 eV off, and the worst, one each of TiO₂ and ZnO, 2.5 eV. Three changes of channel on silica were 0.95 eV off, against 0.57. Six conduction edges by internal photoemission were from 0.4 eV too low to 1.4 eV too high. These figures are from before hydrogen was tethered to the anions in the melt. The channel's gap, which the barrier for electrons subtracts, is unchecked, as are the density, the permittivity and the bonds.", "properties": {}}, "caveats": ["The barriers rest on the dipoles of the film's faces, which the potential and the assumed amount of hydrogen set, and the standard errors leave that out. The potential feels no long-range field, and nothing keeps a film unpolarised. So a stack's barriers are for the film's middle, between faces whose own can differ by 2 eV. An insulator that is grown on a sheet may meet it quite differently, and its screening of the sheet's gap isn't included.", "A stack has a gap if r²SCAN gives it over 0.3 eV at its one k-point. The others are averaged in, and the mean is unsound if they are the majority.", "By our own rule, a cell is partly crystallised if its cations' strongest Bragg peak is over half a perfect crystal's. Glassy ones have 0.15 to 0.4 of it, and some lie between.", "The hybrid's gaps of these glasses can miss those of real films by about 2 eV either way. Silica's is 9.9 eV against a measured 8.9 (Afanas'ev and Stesmans, 2000).", "The quick quench leaves defects in some films, such as molecules of water, or silicon with under four anions."], "this_stack": {"electron_barrier_ev": 2.973, "hole_barrier_ev": 0.716, "r2scan_gap_at_one_k_point_ev": 1.849}, "mean_of_all_stacks": {"electron_barrier_ev": 2.742, "hole_barrier_ev": 0.947, "percent_with_a_gap": 100.0}, "partly_crystallised": false, "strongest_bragg_peak_of_the_cations": 0.298, "closest_pair_across_without_hydrogen": {"atoms": "S–O", "angstrom": 2.99}, "hydrogens_on_no_anion": 0, "oxygens_with_two_or_more_hydrogens": 0, "quench_ps": 15.3, "structure_from_learned_potential": {"lattice_angstrom": [[11.0, 0.0, 0.0], [-5.5, 9.526, 0.0], [0.0, 0.0, 23.438]], "sites_fractional": [["Mo", 0.1599, 0.6848, 0.059], ["S", 0.8291, 0.351, 0.9929], ["S", 0.8263, 0.3494, 0.1257], ["Mo", 0.3276, 0.0184, 0.058], ["S", 0.9934, 0.6828, 0.9923], ["S", 0.9942, 0.6848, 0.1253], ["Mo", 0.1611, 0.183, 0.0598], ["S", 0.8277, 0.8505, 0.9924], ["S", 0.8281, 0.851, 0.1248], ["Mo", 0.3284, 0.5168, 0.0601], ["S", 0.9957, 0.1845, 0.9932], ["S", 0.9931, 0.1821, 0.1259], ["Mo", 0.4945, 0.8505, 0.0576], ["S", 0.1608, 0.5179, 0.9953], ["S", 0.1611, 0.5189, 0.1262], ["Mo", 0.4942, 0.3493, 0.0602], ["S", 0.1606, 0.0179, 0.9923], ["S", 0.1609, 0.0157, 0.1252], ["Mo", 0.6611, 0.6836, 0.059], ["S", 0.3286, 0.3498, 0.9941], ["S", 0.3281, 0.35, 0.1267], ["Mo", 0.8279, 0.0172, 0.0586], ["S", 0.4933, 0.6814, 0.9924], ["S", 0.4956, 0.6859, 0.1251], ["Mo", 0.6607, 0.1837, 0.0584], ["S", 0.3265, 0.8503, 0.9919], ["S", 0.3274, 0.8529, 0.1229], ["Mo", 0.8281, 0.517, 0.0594], ["S", 0.4948, 0.1853, 0.9925], ["S", 0.4946, 0.1823, 0.1252], ["Mo", 0.9944, 0.8502, 0.0585], ["S", 0.6596, 0.5145, 0.9938], ["S", 0.6617, 0.5179, 0.1259], ["Mo", 0.9939, 0.3495, 0.06], ["S", 0.6622, 0.0183, 0.9915], ["S", 0.6606, 0.017, 0.1243], ["O", 0.7345, 0.4868, 0.7775], ["Sc", 0.6428, 0.3163, 0.3748], ["O", 0.6919, 0.2922, 0.6983], ["O", 0.3949, 0.071, 0.6126], ["Sc", 0.0678, 0.1511, 0.3723], ["Sc", 0.427, 0.719, 0.6437], ["Sc", 0.9583, 0.4822, 0.3311], ["Sc", 0.2864, 0.7707, 0.5228], ["O", 0.084, 0.6169, 0.5188], ["Sc", 0.0209, 0.8284, 0.7442], ["O", 0.983, 0.9797, 0.4695], ["Sc", 0.7135, 0.1187, 0.6955], ["O", 0.9248, 0.471, 0.6259], ["O", 0.508, 0.6116, 0.2719], ["O", 0.8255, 0.6683, 0.6084], ["Sc", 0.0209, 0.192, 0.7598], ["O", 0.033, 0.6818, 0.3001], ["O", 0.1972, 0.3989, 0.884], ["Sc", 0.7544, 0.1069, 0.8313], ["O", 0.8126, 0.5049, 0.5165], ["O", 0.745, 0.6289, 0.868], ["O", 0.5381, 0.9446, 0.6659], ["O", 0.1703, 0.3338, 0.4313], ["Sc", 0.2793, 0.0925, 0.3302], ["O", 0.2481, 0.9239, 0.7585], ["O", 0.5628, 0.7257, 0.7153], ["O", 0.0446, 0.0213, 0.7643], ["O", 0.4707, 0.8054, 0.5567], ["Sc", 0.6505, 0.9845, 0.5786], ["O", 0.2331, 0.7434, 0.6105], ["O", 0.3326, 0.943, 0.3373], ["O", 0.2316, 0.2566, 0.3109], ["O", 0.4541, 0.4735, 0.5109], ["O", 0.8098, 0.0745, 0.7548], ["Sc", 0.0164, 0.6737, 0.5918], ["Sc", 0.8079, 0.5269, 0.6925], ["O", 0.039, 0.487, 0.4135], ["O", 0.29, 0.1686, 0.5193], ["O", 0.3561, 0.714, 0.8217], ["Sc", 0.8929, 0.9042, 0.5525], ["Sc", 0.152, 0.9657, 0.4669], ["Sc", 0.4134, 0.4336, 0.7174], ["O", 0.2339, 0.3058, 0.7616], ["Sc", 0.6715, 0.6704, 0.7922], ["O", 0.6519, 0.853, 0.8298], ["O", 0.0612, 0.976, 0.3319], ["O", 0.7233, 0.7249, 0.5008], ["O", 0.4316, 0.5078, 0.3799], ["O", 0.6366, 0.1248, 0.4001], ["Sc", 0.192, 0.714, 0.7835], ["O", 0.3225, 0.2683, 0.6461], ["O", 0.8141, 0.7251, 0.7271], ["O", 0.4755, 0.5263, 0.7949], ["O", 0.7593, 0.2981, 0.842], ["O", 0.0124, 0.2923, 0.6843], ["O", 0.3651, 0.7279, 0.3625], ["O", 0.1545, 0.5221, 0.3098], ["Sc", 0.2389, 0.1115, 0.7364], ["O", 0.9172, 0.2986, 0.5175], ["Sc", 0.511, 0.2648, 0.6527], ["Sc", 0.1135, 0.4443, 0.4922], ["O", 0.5922, 0.3349, 0.5749], ["O", 0.8155, 0.517, 0.3811], ["O", 0.7825, 0.1718, 0.6158], ["O", 0.8597, 0.0843, 0.3995], ["Sc", 0.4547, 0.926, 0.398], ["Sc", 0.3028, 0.9011, 0.6708], ["O", 0.4868, 0.2793, 0.3217], ["O", 0.7812, 0.3022, 0.3154], ["Sc", 0.6149, 0.2668, 0.7796], ["O", 0.6056, 0.9245, 0.3123], ["Sc", 0.9898, 0.2379, 0.6012], ["Sc", 0.9468, 0.7729, 0.3473], ["Sc", 0.4181, 0.4108, 0.3054], ["O", 0.3509, 0.9463, 0.4726], ["Sc", 0.7663, 0.1199, 0.3314], ["Sc", 0.2428, 0.5228, 0.3837], ["O", 0.7711, 0.9891, 0.5124], ["O", 0.5803, 0.0624, 0.7788], ["O", 0.1682, 0.3987, 0.5673], ["O", 0.4445, 0.247, 0.7407], ["Sc", 0.2436, 0.7395, 0.2994], ["Sc", 0.1091, 0.5054, 0.6848], ["O", 0.1193, 0.5016, 0.7699], ["O", 0.0839, 0.8767, 0.5513], ["O", 0.7602, 0.7706, 0.3637], ["Sc", 0.3571, 0.3231, 0.449], ["Sc", 0.6966, 0.7169, 0.6567], ["Sc", 0.5607, 0.7247, 0.3497], ["Sc", 0.7787, 0.1425, 0.4667], ["O", 0.5785, 0.8242, 0.43], ["Sc", 0.9442, 0.5868, 0.4512], ["Sc", 0.8512, 0.5232, 0.844], ["O", 0.9641, 0.1866, 0.3034], ["Sc", 0.7824, 0.3358, 0.5661], ["Sc", 0.4723, 0.1607, 0.5151], ["Sc", 0.5041, 0.8436, 0.7627], ["O", 0.0141, 0.6968, 0.8162], ["O", 0.3197, 0.7436, 0.7132], ["O", 0.3046, 0.5116, 0.6658], ["O", 0.394, 0.7888, 0.2416], ["O", 0.244, 0.1301, 0.4083], ["O", 0.0389, 0.7813, 0.4225], ["O", 0.5289, 0.2941, 0.4484], ["Sc", 0.2019, 0.0705, 0.5962], ["Sc", 0.3489, 0.4235, 0.5905], ["Sc", 0.7903, 0.8807, 0.4363], ["O", 0.3081, 0.6225, 0.4748], ["O", 0.6377, 0.1351, 0.5244], ["O", 0.9622, 0.196, 0.8435], ["Sc", 0.6672, 0.5444, 0.545], ["O", 0.1485, 0.9609, 0.6707], ["Sc", 0.2805, 0.4977, 0.8138], ["O", 0.0294, 0.0878, 0.5906], ["O", 0.7536, 0.8924, 0.6155], ["O", 0.0289, 0.6632, 0.7002], ["O", 0.6004, 0.4834, 0.6752], ["Sc", 0.5117, 0.6859, 0.5007], ["O", 0.5273, 0.6205, 0.5978], ["H", 0.4724, 0.6538, 0.2451], ["H", 0.5346, 0.8921, 0.2808], ["H", 0.4002, 0.8297, 0.2047], ["H", 0.029, 0.2332, 0.2728], ["H", 0.7504, 0.6701, 0.9048], ["H", 0.5861, 0.8064, 0.8606], ["H", 0.1921, 0.4469, 0.9174], ["H", 0.0403, 0.2666, 0.8673]]}, "structure_after_r2scan": {"lattice_angstrom": [[11.0, 0.0, 0.0], [-5.5, 9.526, 0.0], [0.0, 0.0, 23.438]], "sites_fractional": [["Mo", 0.1902, 0.7638, 0.0609], ["S", 0.8575, 0.4318, 0.9938], ["S", 0.8569, 0.4296, 0.1276], ["Mo", 0.3575, 0.0982, 0.0605], ["S", 0.0233, 0.7637, 0.9944], ["S", 0.0246, 0.7644, 0.128], ["Mo", 0.1905, 0.2641, 0.0614], ["S", 0.8574, 0.9303, 0.9944], ["S", 0.8579, 0.9308, 0.128], ["Mo", 0.3577, 0.597, 0.0614], ["S", 0.0232, 0.2624, 0.9949], ["S", 0.0235, 0.2639, 0.1281], ["Mo", 0.5241, 0.9302, 0.0604], ["S", 0.1911, 0.5976, 0.9949], ["S", 0.19, 0.5968, 0.1276], ["Mo", 0.5241, 0.4305, 0.0622], ["S", 0.1903, 0.0981, 0.9942], ["S", 0.1911, 0.0974, 0.1277], ["Mo", 0.6912, 0.764, 0.0614], ["S", 0.3585, 0.4303, 0.9952], ["S", 0.3567, 0.4304, 0.1286], ["Mo", 0.8572, 0.0969, 0.0613], ["S", 0.5243, 0.7629, 0.9942], ["S", 0.5252, 0.7643, 0.1273], ["Mo", 0.6905, 0.2638, 0.0604], ["S", 0.357, 0.9307, 0.9939], ["S", 0.3574, 0.9319, 0.1265], ["Mo", 0.8576, 0.5974, 0.0616], ["S", 0.5241, 0.2654, 0.9942], ["S", 0.5244, 0.263, 0.1278], ["Mo", 0.0243, 0.9308, 0.0611], ["S", 0.6899, 0.5964, 0.9958], ["S", 0.6915, 0.5978, 0.1287], ["Mo", 0.0236, 0.43, 0.0609], ["S", 0.6911, 0.0968, 0.9937], ["S", 0.6899, 0.0969, 0.1274], ["O", 0.7225, 0.4582, 0.7775], ["Sc", 0.6324, 0.2871, 0.3733], ["O", 0.6809, 0.2662, 0.6984], ["O", 0.3856, 0.0435, 0.611], ["Sc", 0.0601, 0.1264, 0.3717], ["Sc", 0.4253, 0.6979, 0.6444], ["Sc", 0.9488, 0.4534, 0.329], ["Sc", 0.2765, 0.7455, 0.5234], ["O", 0.0777, 0.5897, 0.5149], ["Sc", 0.0102, 0.8022, 0.7455], ["O", 0.9723, 0.949, 0.4699], ["Sc", 0.7001, 0.0919, 0.6952], ["O", 0.9114, 0.4506, 0.627], ["O", 0.4945, 0.585, 0.269], ["O", 0.8212, 0.6621, 0.6042], ["Sc", 0.0182, 0.1768, 0.7589], ["O", 0.023, 0.6545, 0.299], ["O", 0.1874, 0.4048, 0.8902], ["Sc", 0.7477, 0.0889, 0.8307], ["O", 0.8166, 0.4945, 0.521], ["O", 0.7432, 0.6267, 0.8649], ["O", 0.5218, 0.9197, 0.6667], ["O", 0.1636, 0.3092, 0.4306], ["Sc", 0.2706, 0.0673, 0.3292], ["O", 0.2372, 0.8955, 0.7601], ["O", 0.5641, 0.717, 0.7173], ["O", 0.0345, 0.9975, 0.7642], ["O", 0.4612, 0.7811, 0.5573], ["Sc", 0.6415, 0.9619, 0.5771], ["O", 0.2139, 0.708, 0.6105], ["O", 0.3221, 0.9163, 0.3376], ["O", 0.2226, 0.2318, 0.3099], ["O", 0.4452, 0.4489, 0.5114], ["O", 0.8072, 0.0632, 0.7546], ["Sc", 0.9959, 0.6411, 0.5833], ["Sc", 0.7991, 0.4992, 0.6947], ["O", 0.0317, 0.4604, 0.411], ["O", 0.2812, 0.1421, 0.5181], ["O", 0.3449, 0.6899, 0.8218], ["Sc", 0.8807, 0.8733, 0.5527], ["Sc", 0.1434, 0.9389, 0.4658], ["Sc", 0.4044, 0.4011, 0.7186], ["O", 0.2296, 0.281, 0.7655], ["Sc", 0.6595, 0.6637, 0.7897], ["O", 0.6422, 0.841, 0.8308], ["O", 0.0529, 0.951, 0.331], ["O", 0.7112, 0.6981, 0.4992], ["O", 0.4226, 0.4824, 0.3782], ["O", 0.6282, 0.0966, 0.3984], ["Sc", 0.1737, 0.681, 0.7838], ["O", 0.3153, 0.2429, 0.6445], ["O", 0.8049, 0.6987, 0.7274], ["O", 0.4698, 0.5072, 0.7937], ["O", 0.7452, 0.2749, 0.8449], ["O", 0.016, 0.2737, 0.682], ["O", 0.3575, 0.7022, 0.3602], ["O", 0.1466, 0.4967, 0.3073], ["Sc", 0.2296, 0.0796, 0.7386], ["O", 0.9092, 0.2755, 0.5162], ["Sc", 0.5025, 0.239, 0.6506], ["Sc", 0.1077, 0.4187, 0.4911], ["O", 0.5849, 0.3099, 0.573], ["O", 0.8057, 0.4865, 0.3803], ["O", 0.7742, 0.1492, 0.6161], ["O", 0.8514, 0.0562, 0.3986], ["Sc", 0.4444, 0.898, 0.3982], ["Sc", 0.2884, 0.8699, 0.6686], ["O", 0.4759, 0.2521, 0.3205], ["O", 0.7696, 0.2732, 0.3135], ["Sc", 0.6037, 0.2424, 0.7796], ["O", 0.5996, 0.8959, 0.3086], ["Sc", 0.9818, 0.2106, 0.6004], ["Sc", 0.9386, 0.748, 0.3459], ["Sc", 0.4083, 0.3849, 0.3042], ["O", 0.3439, 0.9205, 0.4722], ["Sc", 0.7573, 0.0924, 0.3301], ["Sc", 0.234, 0.4974, 0.382], ["O", 0.7619, 0.9634, 0.5118], ["O", 0.5724, 0.0407, 0.7788], ["O", 0.1594, 0.375, 0.5677], ["O", 0.435, 0.2228, 0.7394], ["Sc", 0.2332, 0.715, 0.2987], ["Sc", 0.1074, 0.4882, 0.6831], ["O", 0.1145, 0.4712, 0.769], ["O", 0.0814, 0.8512, 0.5498], ["O", 0.7507, 0.7421, 0.3626], ["Sc", 0.3487, 0.2972, 0.4493], ["Sc", 0.6909, 0.695, 0.6565], ["Sc", 0.5519, 0.698, 0.3484], ["Sc", 0.7715, 0.1171, 0.4653], ["O", 0.5702, 0.7992, 0.4283], ["Sc", 0.9352, 0.5589, 0.4491], ["Sc", 0.8332, 0.5006, 0.845], ["O", 0.9597, 0.1712, 0.3044], ["Sc", 0.7748, 0.3111, 0.5657], ["Sc", 0.4633, 0.1338, 0.5143], ["Sc", 0.4863, 0.8234, 0.7629], ["O", 0.004, 0.669, 0.8218], ["O", 0.3062, 0.714, 0.7126], ["O", 0.3057, 0.4903, 0.667], ["O", 0.3754, 0.7719, 0.2358], ["O", 0.2342, 0.105, 0.4075], ["O", 0.0302, 0.7537, 0.4209], ["O", 0.5208, 0.2681, 0.4476], ["Sc", 0.1928, 0.0446, 0.5956], ["Sc", 0.341, 0.4019, 0.5916], ["Sc", 0.7811, 0.8533, 0.4354], ["O", 0.3014, 0.5993, 0.4735], ["O", 0.6317, 0.1119, 0.5231], ["O", 0.9574, 0.1795, 0.8443], ["Sc", 0.6565, 0.5217, 0.5456], ["O", 0.1403, 0.9344, 0.6715], ["Sc", 0.2744, 0.4755, 0.8148], ["O", 0.0189, 0.0581, 0.5902], ["O", 0.7404, 0.8699, 0.616], ["O", 0.0206, 0.6331, 0.7083], ["O", 0.5949, 0.4601, 0.6731], ["Sc", 0.5019, 0.6618, 0.5002], ["O", 0.5229, 0.5986, 0.5976], ["H", 0.458, 0.6266, 0.2426], ["H", 0.5267, 0.8667, 0.2786], ["H", 0.3913, 0.8415, 0.2075], ["H", 0.0296, 0.2305, 0.2771], ["H", 0.7966, 0.7051, 0.89], ["H", 0.5765, 0.7946, 0.8619], ["H", 0.1746, 0.4722, 0.9117], ["H", 0.0261, 0.2557, 0.8686]]}, "definitions": "The barrier for holes is the channel's valence edge less the insulator's, and that for electrons is the insulator's conduction edge less the channel's. By our own rule, the glass's valence edge passes over one filled level for every 20 anions, which in oxides usually puts it 0.2 to 0.7 eV under the highest, and with nitrogen can put it further. Its conduction edge passes over up to as many empty levels that are spread over fewer than ten atoms.", "run_times": ["r²SCAN and HSE06 on the channel in our DFT code, 2 runs (3 to 12 atoms): 8 to 30 s each on 16 vCPUs (AMD EPYC, Intel Xeon).", "melt, quench and vibrations of the glass with PET-MAD, 6 runs (105 atoms): 959 to 2,937 s each on 4 vCPUs (AMD EPYC, Intel Xeon).", "r²SCAN relaxation of the glass in our DFT code, 6 runs (105 atoms): 75 to 466 s each on 16 vCPUs (AMD EPYC, Intel Xeon).", "levels of the glass in our DFT code, once with HSE06 and twice with dielectric-dependent PBE0, 6 runs (105 atoms): 253 to 497 s each on 16 vCPUs (AMD EPYC).", "melt and quench of the film with PET-MAD, 16 runs (127 atoms): 1,315 to 2,535 s each on 4 vCPUs (AMD EPYC, Intel Xeon).", "relaxation of the sheet on the film with PET-MAD and D3, 16 runs (163 atoms): 254 to 570 s each on 4 vCPUs (AMD EPYC, Intel Xeon).", "r²SCAN+rVV10 relaxation of the stack in our DFT code, 16 runs (163 atoms): 51 to 267 s each on 16 vCPUs (AMD EPYC, Intel Xeon)."]}